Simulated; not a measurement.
{"formula": "YCu2O4", "space_group": "I4_1/a", "property": "a calculation that gave no result", "of": {"calculation": "the phonons' Boltzmann equation", "settings": {"functional": "r2SCAN", "temperature": 300, "grain": 100}}, "method": {"name": "the phonons' Boltzmann equation, for the crystal as relaxed in r²SCAN", "program": "dft"}, "notes": ["Those differ slightly, which adds to the error of any difference between the runs, and can by itself fail a check.", "The remaining notes are on the crystal's structure and ground state.", "r²SCAN can choose the wrong magnetic order, or give one to a crystal that really has none."], "caution": "The crystal's structure or ground state is in some doubt; see the notes after the results.", "structure": {"origin_choice": 2, "cell": {"a": 5.637, "c": 9.561}, "sites": [["Y", "4a", 0, 0.25, 0.125], ["Cu", "8d", 0, 0, 0.5], ["O", "16f", 0.1465, 0.0405, 0.3232]], "relaxed_in": "r²SCAN", "starting_structure": "a calculated one from the Alexandria database"}, "ground_state": {"method": "r²SCAN", "program": "dft", "energy_above_hull_meV_per_atom": 0, "magnetic_order": "antiferromagnetic"}, "notes_on_the_results": {"notes": ["The conductivity isn't settled, since in 2 of the first 2 pairs of displaced supercells the electrons settled with other magnetic moments than the crystal's at rest.", "The remaining notes are on the crystal's structure and ground state.", "In its magnetic order, a distortion strains the crystal by up to 1.8% and shifts atoms by up to 0.05 Å, which is averaged out in the structure that is given.", "Without a U, the gap in r²SCAN of a compound with moments on an open d shell can be several times too narrow."]}, "run_times": {"this_calculation": ["Drawing of randomly displaced supercells: 2 s on 4 vCPUs (AMD EPYC).", "r²SCAN single point, 3 runs (spin-polarised): from 61 s (42 atoms, 32 k-points) to 6.0 min (70 atoms, 20 k-points) on 16 vCPUs (AMD EPYC), summing to 9.1 min.", "r²SCAN single point (42 atoms, 32 k-points, spin-polarised): 26 min on 16 vCPUs (AMD EPYC).", "Together these used 9.3 vCPU-hours."]}}